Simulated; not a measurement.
{"formula": "C7H14INaO6", "space_group": "C222_1", "property": "band gap under pressure", "method": {"name": "r²SCAN+rVV10, from cells of slightly less and more volume with the shape and atoms relaxed, at 0 K", "program": "dft", "known_error": "In our tests of r²SCAN on nine mostly stiff crystals without moments, the gap's dE/d ln V was on average 1.0 eV from the measured one and its dE/dP 7 meV per GPa, though a soft crystal's error per GPa can be many times that."}, "notes": ["Its molecules, chains or layers are only weakly bound to one another, so the modulus, and any slope per GPa, is rough.", "The slopes leave out spin–orbit coupling, which can change them.", "The remaining notes are on the crystal's structure and ground state.", "The gap in r²SCAN+rVV10 is typically 20 to 30% too narrow, by our tests.", "With spin–orbit coupling a gap in r²SCAN+rVV10 is usually too narrow, so it needn't be nearer the real one than the gap without."], "structure": {"cell": {"a": 6.847, "b": 11.26, "c": 15.3}, "sites": [["Na", "4b", 0, 0.2142, 0.25], ["H", "8c", -0.0127, 0.0351, 0.1209], ["H", "8c", 0.0298, 0.1918, 0.6298], ["H", "8c", 0.0421, 0.3878, 0.1011], ["H", "8c", 0.0582, 0.3921, 0.6968], ["H", "8c", 0.2214, 0.0528, 0.7408], ["H", "8c", 0.2308, 0.2566, 0.4436], ["H", "8c", 0.2405, 0.0862, 0.9465], ["C", "4b", 0, 0.6626, 0.25], ["C", "8c", 0.0885, 0.0594, 0.7806], ["C", "8c", 0.1078, 0.1719, 0.8365], ["C", "8c", 0.2316, 0.3376, 0.4039], ["O", "8c", 0.0507, 0.3512, 0.3589], ["O", "8c", 0.0848, 0.0453, 0.167], ["O", "8c", 0.1584, 0.2674, 0.7782], ["I", "4a", 0.7477, 0, 0]], "relaxed_in": "r²SCAN+rVV10", "starting_structure": "a measured one from the Crystallography Open Database"}, "values": {"gap_slope_with_pressure_meV_per_GPa": 287, "gap_slope_with_log_volume_eV": -3.22, "least_direct_gap_slope_with_log_volume_eV": -3.32, "hydrostatic_bulk_modulus_GPa": 11.2}, "ground_state": {"method": "r²SCAN+rVV10", "program": "dft", "energy_above_hull_meV_per_atom": 199, "band_gap_eV": 5.41, "band_gap_with_spin_orbit_eV": 5.24, "magnetic_order": "none"}, "notes_on_the_results": {"notes": ["With 2% less and more volume (steps of 0.02 in ln V), and the shape and atoms relaxed, the pressure changes by +0.22 and −0.23 GPa, which is a bulk modulus of 11.2 GPa. Each 1% of volume changes a by 0.09%, b by −0.11% and c by 1.02%.", "The r²SCAN+rVV10 gap changes by +64 meV when squeezed and by −64 meV when stretched, so dE/d ln V is −3.22 eV and dE/dP is 287.1 meV per GPa.", "The least direct gap changes by +67 meV when squeezed and by −65 meV when stretched, so its dE/d ln V is −3.32 eV and its dE/dP is 296.5 meV per GPa."]}, "run_times": {"this_property": ["r²SCAN+rVV10 relaxation in a fixed cell, 8 runs (58 atoms, 72 k-points): from 24 s (1 step) to 85 s (7 steps) on 16 vCPUs (AMD EPYC), summing to 7.8 min.", "r²SCAN+rVV10 single point with band energies, 3 runs (58 atoms, 16 k-points, bands at 34 k-points): 24 to 28 s each on 16 vCPUs (AMD EPYC), summing to 78 s.", "Together these used 2.4 vCPU-hours."]}}